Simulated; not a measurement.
{"material": "amorphous Zr₁O₁.₂₂N₀.₅₂ on Si", "family": "amorphous insulators on silicon, germanium and other cubic channels", "design": {"channel": "Si", "host": "Zr", "guest": null, "share": 0.2, "nitrogen": 0.3}, "what": "band alignment of amorphous Zr₁O₁.₂₂N₀.₅₂ and Si(001), as the mean of 10 stacks", "method": "A stack is periodic, with two abrupt interfaces on Si(001), and has no native oxide, interlayer, hydrogen or fixed charge. The insulator has just enough extra anions to take the electrons of the faces' cut bonds. The insulator was melted and quenched between the faces by the learned potential PET-MAD, with every mass set to 25 u, under restraints that keep the channel whole, its back bonds free of anions, the anions apart and the film unpolarised. Then r²SCAN relaxed it for up to about eight steps at one k-point, with the channel's inner planes held, and lined up the two sides by the potentials at their atoms. The insulator's edges are medians over 6 cells of the glass alone, which PET-MAD quenched and r²SCAN relaxed. They are from PBE0 with 1/ε∞ of exact exchange, in one snapshot of PET-MAD's zero-point and 300 K vibrations. The channel's edges are HSE06's at r²SCAN's lattice, with the valence edge raised as spin–orbit coupling raises r²SCAN's. The code is our DFT code, but for the channel's lattice and spin–orbit shift and the glass's ε∞, which are VASP's. The optical permittivity is from r²SCAN in VASP.", "check_against_measurements": {"summary": "This method failed its check, against internal photoemission from one group on 12 channels and photoemission from seven groups on silicon. Between channels, a change in the insulator's conduction edge over the channel's valence edge was 0.68 eV off (root mean square), where 0.5 was allowed and predicting no change gives 0.70. A change of insulator was 0.69 eV off for electrons, against 0.64, and 0.87 for holes, against 0.92. Without silica, both were about twice as far off as predicting no change. Against internal photoemission, the conduction edges of insulators other than silica lay 0.5 eV too low on silicon, on average, and 0.5 eV too high on germanium. Barriers for holes were 0.7 eV too high on average, and Al₂O₃'s and HfO₂'s on silicon 0.9 to 2.3 eV too high. Nine of the alloy channels weren't compared, SiGe among them. The channel's gap, which the barrier for electrons subtracts, is unchecked, as are the density, the permittivity and the bonds.", "properties": {}}, "caveats": ["The potential feels no long-range field, and it sets where the ions near the interface end up, and so the interface's dipole. Melting eight pairs again in r²SCAN moved their mean barriers by up to 0.7 eV, and the standard errors leave that out.", "A stack has a gap if r²SCAN gives it over 0.3 eV at its one k-point. The others are averaged in, and the mean is unsound if they are the majority.", "By our own rule, a cell is partly crystallised if its cations' strongest Bragg peak is over half a perfect crystal's. Glassy ones have 0.15 to 0.4 of it, and some lie between.", "The hybrid's gaps of these glasses can miss those of real films by about 2 eV either way. Silica's is 9.9 eV against a measured 8.9 (Afanas'ev and Stesmans, 2000)."], "why_null": "On silicon, melts by this potential put the conduction edges of Al₂O₃, AlN and ZrO₂ 0.9 to 1.7 eV below those from internal photoemission, so such melts' barriers are left null where the cations are mostly Al or mostly Zr.", "against_photoemission": "This very pair wasn't compared. In the check's ZrO₂ on Si, the insulator's conduction edge over the channel's valence edge is 0.57 eV below the median of 3 series of measurements (whose values span 1.0 eV), and the barrier for holes is 0.30 eV above the median of 3 series of measurements (whose values span 0.6 eV). Nitrogen moves the valence edge, and this design may miss by another amount.", "percent_of_stacks_with_a_gap": 90.0, "channel_gap_ev": 1.117, "values": {"electron_barrier_ev": null, "hole_barrier_ev": null, "insulator_gap_ev": 3.942, "density_g_cm3": 5.437, "optical_permittivity": 5.655}, "standard_errors_of_sampling": {"electron_barrier_ev": null, "hole_barrier_ev": null, "insulator_gap_ev": 0.077, "density_g_cm3": 0.084, "optical_permittivity": 0.047}, "standard_deviation_between_stacks_ev": 0.244, "with_the_glass_edges_from": {"r2scan": {"electron_barrier_ev": null, "hole_barrier_ev": null}, "hse06": {"electron_barrier_ev": null, "hole_barrier_ev": null}, "dielectric_dependent_pbe0_at_rest": {"electron_barrier_ev": null, "hole_barrier_ev": null}}, "partly_crystallised_but_counted_with_the_rest": {"stacks": "0 of 10", "cells_of_the_glass": "1 of 6"}, "definitions": "The barrier for holes is the channel's valence edge less the insulator's, and that for electrons is the insulator's conduction edge less the channel's. By our own rule, the glass's valence edge passes over one filled level for every 20 anions, which in oxides usually puts it 0.2 to 0.7 eV under the highest, and with nitrogen can put it further. Its conduction edge passes over up to as many empty levels that are spread over fewer than ten atoms.", "run_times": ["r²SCAN and HSE06 on the channel's crystal in our DFT code (8 atoms): 26 s on 16 vCPUs (Intel Xeon).", "melt, quench and vibrations of the glass with PET-MAD, 6 runs (104 atoms): 971 to 1,063 s each on 4 vCPUs (Intel Xeon).", "r²SCAN relaxation of the glass in our DFT code, 6 runs (104 atoms): 170 to 737 s each on 16 vCPUs (AMD EPYC, Intel Xeon).", "levels of the glass in our DFT code, once with HSE06 and twice with dielectric-dependent PBE0, 6 runs (104 atoms): 196 to 288 s each on 16 vCPUs (AMD EPYC).", "melt and quench of the insulator on the channel with PET-MAD, 10 runs (217 atoms): 793 to 1,263 s each on 16 vCPUs (AMD EPYC, Intel Xeon).", "r²SCAN relaxation of the stack in our DFT code, 10 runs (217 atoms): 101 to 197 s each on 16 vCPUs (AMD EPYC, Intel Xeon)."]}